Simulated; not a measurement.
{"formula": "CaYCu2Si4", "space_group": "Amm2", "property": "optical response and colour of a metal", "method": {"name": "r²SCAN", "program": "dft", "known_error": "In our tests on 21 metals, its reflectance near 633 nm missed the measured one by 4 percentage points in the median, but by 19 to 28 in copper, TiN and AuAl₂, and in an earlier test by 38 in VN."}, "notes": ["The spectrum is that of independent particles, without local fields or spin–orbit coupling. The free electrons' damping isn't calculated, but taken as 0.1 eV. The transitions between bands are smeared by 0.1 eV, and their lifetimes, which would smooth peaks and dips, are left out.", "A reflectance is a flat surface's at normal incidence, and the colour is that of its mirror reflection in daylight. They and ε are means over polarisations. The film is free-standing and has that mean ε, and the sunlight is AM1.5G. The sphere is far smaller than the wavelength, and a value for a range is a mean over photon energy.", "r²SCAN puts the filled d bands of Cu too high, so any transitions from them begin too low, in a true metal by some tenths of an eV.", "The lowest plasmon is taken as the first energy at which ε₁ rises through zero with an ε₂ under 2, or under 5 if that zero is sharp. The strongest peak of energy loss can lie far higher. Over 8 eV ε₁ often grazes zero, so the plasmon can be many eV wide, and another zero could have counted. Its energy hasn't been tested against measurement."], "structure": {"cell": {"a": 3.924, "b": 4.059, "c": 17.189}, "sites": [["Ca", "2a", 0, 0, 0], ["Y", "2b", 0.5, 0, 0.2058], ["Cu", "2a", 0, 0, 0.7761], ["Cu", "2b", 0.5, 0, 0.4312], ["Si", "2a", 0, 0, 0.3518], ["Si", "2a", 0, 0, 0.6427], ["Si", "2b", 0.5, 0, 0.5673], ["Si", "2b", 0.5, 0, 0.8538]], "relaxed_in": "r²SCAN", "starting_structure": "a calculated one from the Open Quantum Materials Database"}, "values": {"unscreened_plasma_energy_of_free_electrons_eV": 3.94, "least_unscreened_plasma_energy_over_polarisations_eV": 2.41, "polarisation_of_plasmon_and_onset": "along b", "lowest_plasmon_eV": 16.03, "interband_onset_eV": null, "reflectance_percent": {"450 nm": 49, "550 nm": 54, "633 nm": 53, "650 nm": 52}, "permittivity_at_633_nm": {"ε1": 4.3, "ε2": 22}, "interband_ε2": {"0.5 eV": 54, "0.75 eV": 37, "1 eV": 27, "1.25 eV": 21, "1.5 eV": 17, "2 eV": 22, "3 eV": 14, "5 eV": 8.6}, "colour_CIELAB": {"L*": 78, "a*": -1, "b*": 4, "C*": 4}, "sunlight_absorbed_by_an_opaque_piece_percent": 44, "daylight_through_a_10_nm_film_percent": 23, "width_of_hyperbolic_range_eV": 0.0, "absorption_of_a_small_sphere_in_water_um2_per_um3": {"400 to 700 nm": 15, "700 to 1350 nm": 5.6}, "mean_interband_ε2_from_800_to_2500_nm": 29}, "ground_state": {"method": "r²SCAN", "program": "dft", "energy_above_hull_meV_per_atom": 54, "magnetic_order": "none"}, "notes_on_the_results": {"notes": ["The free electrons' plasma energy is 3.94 eV (4.4 along a, 4.6 along b and 2.4 along c). The plasmon is given for light polarised along b, where the crystal conducts best. With the transitions between bands, the lowest plasmon lies at 16.03 eV, where that polarisation's ε₁ rises through zero and ε₂, with the free electrons' part, is 0.36.", "Up to 8 eV, the mean ε₂ of the transitions between bands has a local peak of 22 at 2.0 eV. For light polarised along b, the ε₂ of the transitions between bands is already over 1 at 0.3 eV, the lowest energy that is looked at, so no onset is given. A clear window, in which it stays under 1 just above the plasmon, is looked for only where the plasmon lies under 5 eV.", "At 633 nm, by axis, ε is 1.3 + 30i along a, −0.39 + 16i along b and 12 + 19i along c. Depending on the polarisation, it reflects 60% along a, 51% along b and 48% along c, a contrast of 12 points.", "The absorption of a small sphere of it in water has no strong, clear peak between 0.5 and 5 eV, but rises to 62 μm² per μm³ by 5 eV. The sphere's plasmon needs ε₁ near −3.5 and a small ε₂.", "From 0.52 eV to 4.07 eV, ε₁ is negative for one polarisation and positive for another. But to count as hyperbolic it has to be larger in size than ε₂ in both, and no such range is 0.05 eV wide. Within that stretch it comes nearest at 1.44 eV, where ε is 0.53 + 23i along a, −13 + 20i along b and 11 + 12i along c."]}, "run_times": {"this_property": ["r²SCAN single point with independent-particle optics (8 atoms, 432 k-points, 216-point k-mesh for the optics, 89 bands, k·p interpolation between the k-points): 83 s on 4 vCPUs (AMD EPYC)."]}}